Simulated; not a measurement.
{"series": "AlN with 4 X on cation sites and 4 Hf on cation sites, in a cell of 48 formula units, as a film at +1% strain", "what_changes": "the element X", "about": "These values are gathered from the members' own records, and the series may have further members that aren't given here. A pair of members is compared in the methods that have both. The methods disagree on it if two put it in opposite orders, each by more than any stated margin, and it's otherwise too close to tell if one is within that margin. Signs are counted likewise. A percentage is null where the mean size is within the margin. Agreement between methods doesn't show that they're right.", "quantities": [{"quantity": "the wurtzite phase's gap, in eV", "methods_and_checks": ["DFT, from structures that the learned potential PET-MAD proposed. Each semilocal functional has its own relaxations, and any other method is a single point on those of r²SCAN+rVV10. A film is a bulk cell, strained from its own composition's stress-free wurtzite phase. The gap counts a defect's level. The nearest checks against measurements follow. The HSE06 gap, against AlScN, AlBN, AlYN and ZnMgO films: 12% off on 13 values (mark 10%); the changes are 39% off; 7 of 8 go the right way. This missed our marks."], "members": [{"member": "Mg", "r²SCAN+rVV10": 3.13, "r²SCAN": 3.15, "PBEsol": 2.68, "LDA": 2.67, "HSE06": 3.91}, {"member": "Ca", "r²SCAN+rVV10": 2.9, "r²SCAN": 2.93, "PBEsol": 2.5, "LDA": 2.48, "HSE06": 3.71}, {"member": "Zn", "r²SCAN+rVV10": 2.9, "r²SCAN": 2.93, "PBEsol": 2.49, "LDA": 2.47, "HSE06": 3.72}], "agreement": {"margin": 0.03, "all methods": {"on_each_member's_sign": {"agree": 3, "disagree": 0}, "on_each_pair's_order": {"agree": 2, "disagree": 0, "too_close_to_tell": 1}}, "r²SCAN against r²SCAN+rVV10": {"on_each_member's_sign": {"agree": 3, "disagree": 0}, "on_each_pair's_order": {"agree": 2, "disagree": 0, "too_close_to_tell": 1}, "mean_difference": 0.0267, "mean_absolute_difference_as_percent_of_the_mean_size": 0.9, "mean_absolute_difference_in_changes_between_members_as_percent_of_their_mean_size": 4.3}, "PBEsol against r²SCAN+rVV10": {"on_each_member's_sign": {"agree": 3, "disagree": 0}, "on_each_pair's_order": {"agree": 2, "disagree": 0, "too_close_to_tell": 1}, "mean_difference": -0.42, "mean_absolute_difference_as_percent_of_the_mean_size": 14.1, "mean_absolute_difference_in_changes_between_members_as_percent_of_their_mean_size": 21.7}, "LDA against r²SCAN+rVV10": {"on_each_member's_sign": {"agree": 3, "disagree": 0}, "on_each_pair's_order": {"agree": 2, "disagree": 0, "too_close_to_tell": 1}, "mean_difference": -0.437, "mean_absolute_difference_as_percent_of_the_mean_size": 14.7, "mean_absolute_difference_in_changes_between_members_as_percent_of_their_mean_size": 17.4}, "HSE06 against r²SCAN+rVV10": {"on_each_member's_sign": {"agree": 3, "disagree": 0}, "on_each_pair's_order": {"agree": 2, "disagree": 0, "too_close_to_tell": 1}, "mean_difference": 0.803, "mean_absolute_difference_as_percent_of_the_mean_size": 27.0, "mean_absolute_difference_in_changes_between_members_as_percent_of_their_mean_size": 17.4}}}, {"quantity": "the barrier to uniform reversal by the layered hexagonal structure, in meV per formula unit", "methods_and_checks": ["DFT, from structures that the learned potential PET-MAD proposed. Each semilocal functional has its own relaxations, and any other method is a single point on those of r²SCAN+rVV10. A film is a bulk cell, strained from its own composition's stress-free wurtzite phase. A barrier is its top over the starting state, so it leaves out the larger climb from any lower structure on the way. Barriers have no measured values. The nearest checks against measurements follow, for r²SCAN+rVV10. The steepest slope of a uniform reversal's energy against its polarisation, in stress-free cells, against alloy films' coercive fields: 4.0 times as large on 9 values (mark 50%). This missed our marks. In clamped AlScN it's 6 times. Films switch by nuclei and moving walls. That slope's relative changes, against those of coercive fields: the changes are 39% off; 12 of 14 go the right way. This met our marks."], "members": [{"member": "Mg", "r²SCAN+rVV10": 255.2, "r²SCAN": 262.3, "PBEsol": 223.1, "LDA": 223.7, "HSE06": 255.4}, {"member": "Ca", "r²SCAN+rVV10": 297.7, "r²SCAN": 304.3, "PBEsol": 256.9, "LDA": 257.8, "HSE06": 297.5}, {"member": "Zn", "r²SCAN+rVV10": 291.4, "r²SCAN": 297.5, "PBEsol": 258.1, "LDA": 262.5, "HSE06": 292.7}], "agreement": {"margin": 2.0, "all methods": {"on_each_member's_sign": {"agree": 3, "disagree": 0}, "on_each_pair's_order": {"agree": 2, "disagree": 1}}, "r²SCAN against r²SCAN+rVV10": {"on_each_member's_sign": {"agree": 3, "disagree": 0}, "on_each_pair's_order": {"agree": 3, "disagree": 0}, "mean_difference": 6.6, "mean_absolute_difference_as_percent_of_the_mean_size": 2.3, "mean_absolute_difference_in_changes_between_members_as_percent_of_their_mean_size": 2.4}, "PBEsol against r²SCAN+rVV10": {"on_each_member's_sign": {"agree": 3, "disagree": 0}, "on_each_pair's_order": {"agree": 2, "disagree": 0, "too_close_to_tell": 1}, "mean_difference": -35.4, "mean_absolute_difference_as_percent_of_the_mean_size": 12.6, "mean_absolute_difference_in_changes_between_members_as_percent_of_their_mean_size": 20.5}, "LDA against r²SCAN+rVV10": {"on_each_member's_sign": {"agree": 3, "disagree": 0}, "on_each_pair's_order": {"agree": 2, "disagree": 1}, "mean_difference": -33.4, "mean_absolute_difference_as_percent_of_the_mean_size": 11.9, "mean_absolute_difference_in_changes_between_members_as_percent_of_their_mean_size": 25.9}, "HSE06 against r²SCAN+rVV10": {"on_each_member's_sign": {"agree": 3, "disagree": 0}, "on_each_pair's_order": {"agree": 3, "disagree": 0}, "mean_difference": 0.433, "mean_absolute_difference_as_percent_of_the_mean_size": 0.2, "mean_absolute_difference_in_changes_between_members_as_percent_of_their_mean_size": 3.5}}}, {"quantity": "the barrier on the lowest free path found, in meV per formula unit", "methods_and_checks": ["DFT, from structures that the learned potential PET-MAD proposed. Each semilocal functional has its own relaxations, and any other method is a single point on those of r²SCAN+rVV10. A film is a bulk cell, strained from its own composition's stress-free wurtzite phase. A barrier is its top over the starting state, so it leaves out the larger climb from any lower structure on the way. On a free path the rows of atoms needn't reverse in step, so its barrier depends on the cell's size. The main method is r²SCAN+rVV10. The other methods have only the saddle that is highest in the main one. Barriers have no measured values. The nearest checks against measurements follow, for r²SCAN+rVV10. The steepest slope of a uniform reversal's energy against its polarisation, in stress-free cells, against alloy films' coercive fields: 4.0 times as large on 9 values (mark 50%). This missed our marks. In clamped AlScN it's 6 times. Films switch by nuclei and moving walls. That slope's relative changes, against those of coercive fields: the changes are 39% off; 12 of 14 go the right way. This met our marks."], "members": [{"member": "Mg", "r²SCAN+rVV10": 76.5, "r²SCAN": 74.5, "PBEsol": 74.2, "LDA": 76.1, "HSE06": 74.1}, {"member": "Ca", "r²SCAN+rVV10": 68.9, "r²SCAN": 66.1, "PBEsol": 65.9, "LDA": 68.4, "HSE06": 65.7}, {"member": "Zn", "r²SCAN+rVV10": 77.6, "r²SCAN": 75.2, "PBEsol": 74.9, "LDA": 77.5, "HSE06": 75.3}], "agreement": {"margin": 2.0, "all methods": {"on_each_member's_sign": {"agree": 3, "disagree": 0}, "on_each_pair's_order": {"agree": 2, "disagree": 0, "too_close_to_tell": 1}}, "r²SCAN against r²SCAN+rVV10": {"on_each_member's_sign": {"agree": 3, "disagree": 0}, "on_each_pair's_order": {"agree": 2, "disagree": 0, "too_close_to_tell": 1}, "mean_difference": -2.4, "mean_absolute_difference_as_percent_of_the_mean_size": 3.2, "mean_absolute_difference_in_changes_between_members_as_percent_of_their_mean_size": 9.2}, "PBEsol against r²SCAN+rVV10": {"on_each_member's_sign": {"agree": 3, "disagree": 0}, "on_each_pair's_order": {"agree": 2, "disagree": 0, "too_close_to_tell": 1}, "mean_difference": -2.67, "mean_absolute_difference_as_percent_of_the_mean_size": 3.6, "mean_absolute_difference_in_changes_between_members_as_percent_of_their_mean_size": 8.0}, "LDA against r²SCAN+rVV10": {"on_each_member's_sign": {"agree": 3, "disagree": 0}, "on_each_pair's_order": {"agree": 2, "disagree": 0, "too_close_to_tell": 1}, "mean_difference": -0.333, "mean_absolute_difference_as_percent_of_the_mean_size": 0.4, "mean_absolute_difference_in_changes_between_members_as_percent_of_their_mean_size": 4.6}, "HSE06 against r²SCAN+rVV10": {"on_each_member's_sign": {"agree": 3, "disagree": 0}, "on_each_pair's_order": {"agree": 2, "disagree": 0, "too_close_to_tell": 1}, "mean_difference": -2.63, "mean_absolute_difference_as_percent_of_the_mean_size": 3.5, "mean_absolute_difference_in_changes_between_members_as_percent_of_their_mean_size": 10.3}}}, {"quantity": "the polarisation that reverses by the layered hexagonal structure, in μC/cm²", "methods_and_checks": ["DFT, from structures that the learned potential PET-MAD proposed. Each semilocal functional has its own relaxations, and any other method is a single point on those of r²SCAN+rVV10. A film is a bulk cell, strained from its own composition's stress-free wurtzite phase. The nearest checks against measurements follow, for r²SCAN+rVV10. The polarisation, against the remanent one of AlScN, AlBN, AlYN, AlGdN, GaScN and ZnMgO films: 7% off on 15 values (mark 10%); the changes are 37% off; 6 of 6 go the right way. This met our marks."], "members": [{"member": "Mg", "r²SCAN+rVV10": 118.8, "r²SCAN": 118.9, "PBEsol": 117.2, "LDA": 118.8}, {"member": "Ca", "r²SCAN+rVV10": 117.2, "r²SCAN": 117.2, "PBEsol": 115.8, "LDA": 117.1}, {"member": "Zn", "r²SCAN+rVV10": 120.4, "r²SCAN": 120.4, "PBEsol": 119.1, "LDA": 120.8}], "agreement": {"margin": 0.3, "all methods": {"on_each_member's_sign": {"agree": 3, "disagree": 0}, "on_each_pair's_order": {"agree": 3, "disagree": 0}}, "r²SCAN against r²SCAN+rVV10": {"on_each_member's_sign": {"agree": 3, "disagree": 0}, "on_each_pair's_order": {"agree": 3, "disagree": 0}, "mean_difference": 0.0333, "mean_absolute_difference_as_percent_of_the_mean_size": 0.0, "mean_absolute_difference_in_changes_between_members_as_percent_of_their_mean_size": 3.1}, "PBEsol against r²SCAN+rVV10": {"on_each_member's_sign": {"agree": 3, "disagree": 0}, "on_each_pair's_order": {"agree": 3, "disagree": 0}, "mean_difference": -1.43, "mean_absolute_difference_as_percent_of_the_mean_size": 1.2, "mean_absolute_difference_in_changes_between_members_as_percent_of_their_mean_size": 9.4}, "LDA against r²SCAN+rVV10": {"on_each_member's_sign": {"agree": 3, "disagree": 0}, "on_each_pair's_order": {"agree": 3, "disagree": 0}, "mean_difference": 0.1, "mean_absolute_difference_as_percent_of_the_mean_size": 0.1, "mean_absolute_difference_in_changes_between_members_as_percent_of_their_mean_size": 15.6}}}]}